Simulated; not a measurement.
{"formula": "SrGe7P12", "space_group": "R-3", "property": "refractive index and optical absorption", "method": {"name": "r²SCAN by independent particles, moved to HSE06's gap, without excitons, local fields, phonons or spin–orbit coupling", "program": "dft", "known_error": "In our tests on 54 crystals with direct gaps over 1.2 eV, it missed the refractive index measured below the gap by 3% on average, while Abbe numbers were about a quarter too high, and absorption near the edge was often only half the measured."}, "notes": ["Local fields, which are strong in a molecule or a molecular ion, would lower the index most along its bonds, and can halve the birefringence.", "The onsets share the error of HSE06's gap. In our tests on 150 semiconductors to which it gave 1 to 4 eV, HSE06 missed the measured gap by 0.3 eV on average, and was up to about 1 eV too narrow in ionic ones.", "Coordinates of k are in the reciprocal axes of the conventional cell.", "The remaining notes are on the crystal's structure and ground state.", "The gap in r²SCAN is typically 20 to 30% too narrow, by our tests."], "caution": "Some of these results are doubtful; see the notes after them.", "structure": {"cell": {"a": 12.709, "c": 9.214}, "sites": [["Sr", "3a", 0, 0, 0], ["Ge", "3b", 0, 0, 0.5], ["Ge", "18f", 0.0302, 0.429, 0.0465], ["P", "18f", 0.0046, 0.5696, 0.7033], ["P", "18f", 0.0664, 0.8949, 0.6853]], "relaxed_in": "r²SCAN", "starting_structure": "a guess, made by putting other elements into another crystal's structure, and relaxing or resizing it with learned potentials"}, "values": {"refractive_index_at_long_wavelengths": 3.39, "electronic_permittivity": 11.5, "refractive_index_at_589_nm": 4.17, "refractive_index_at_589_nm_by_polarisation": {"across c": 4.3, "along c": 3.9}, "birefringence_at_long_wavelengths": 0.178, "birefringence_at_589_nm": 0.398, "abbe_number": null, "onset_of_direct_absorption_at_1_per_μm_eV": 1.72, "onset_above_band_gap_eV": 0.15, "onset_of_direct_absorption_at_10_per_μm_eV": 2.27, "direct_absorption_at_589_nm_per_μm": 4.9, "efficiency_of_an_ideal_solar_cell_0.5_μm_thick_by_direct_absorption_percent": 24.9}, "ground_state": {"method": "r²SCAN", "program": "dft", "energy_above_hull_meV_per_atom": 0, "magnetic_order": "none"}, "notes_on_the_results": {"notes": ["Every transition is moved up by 0.34 eV, which makes the least direct gap 1.70 eV, as in HSE06. The band gap in HSE06 is 1.57 eV, and without phonons nothing is absorbed between the two.", "The transition across r²SCAN's least direct gap, at a point near k = (0.41, −0.08, 0.4), is weak: its Kane energy 2|p|²/m is 0.27 eV, as a mean over polarisations (0.00 across c and 0.81 along c). The first transition at that point whose mean Kane energy is 1 eV or more lies 0.89 eV higher.", "Some polarisation reaches 1 per μm at 1.70 eV, and at 1.84 eV all of them do, a spread of 0.14 eV. By axis, it is first reached at 1.84 eV across c and 1.70 eV along c.", "Up to 9 eV, the mean ε₂, smoothed, has a peak of 18 at 5.2 eV.", "Light of 589 nm lies above the direct gap, so the index there is the real part of a complex one, which we haven't tested and which can change fast with the wavelength. The mean index rises by 0.5552 from 656 to 486 nm, for an Abbe number of 5.7, which doesn't count, since the crystal absorbs at or near those wavelengths.", "Sunlight (AM1.5G) offers 26.6 mA/cm² above the band gap of 1.57 eV, of which a film 500 nm thick on a mirror, with no reflection at its front, absorbs 21.4 by direct transitions. With only the radiative loss of a perfect absorber with that gap, a film's efficiency would be 24.9%."]}, "run_times": {"this_property": ["HSE06 single point with band energies (20 atoms, 54 k-points, bands at 4 k-points): 47 s on 16 vCPUs (AMD EPYC).", "r²SCAN single point with independent-particle optics, 2 runs (20 atoms, 54 k-points): 21 s (1 k-point for the optics, 34 empty bands) and 36 min (86 empty bands) on 4 vCPUs (AMD EPYC).", "Together these used 2.6 vCPU-hours."]}}